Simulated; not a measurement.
{"layers_of": "CH3", "formula": "CH3", "series": "Only the coverage changes.", "face": "CoAl(110)", "about": "Part of a network of reactions for the thermal atomic layer deposition of CoAl on itself. The slab was cut from the crystal at rev-vdW-DF2's lattice (a = 2.839 Å), and is 6.2 Å thick, with its lowest 50% of atoms held and Al and Co outermost. It's the face that NiAl and RhAl have lowest in rev-vdW-DF2, and its surface energy is 5% above that of CoAl's own lowest, (210), at the middle of the film's range of chemical potentials. In rev-vdW-DF2's tests of this slab with Cl, CO and an adatom, a finer k-mesh than the energies' moved an energy of adsorption by up to 0.02 eV (0.8%), a wider cell (where the site was the same) by 0.006 eV (0.3%), and more held layers by 0.04 eV (1.9%), where the percentages are of those energies' mean size. The clean slab has no moment in rev-vdW-DF2, but r²SCAN+rVV10 has a magnetic state that is 41 meV an atom lower, which isn't used.", "method": "Plane-wave PAW DFT in our DFT code. rev-vdW-DF2 made the structures and vibrations, from starts that learned potentials proposed, and r²SCAN+rVV10, optB88-vdW and RPBE are single points on those structures. optB88-vdW is close kin to rev-vdW-DF2, so their agreement shows little. RPBE has no dispersion, so it binds large fragments too weakly, to the slab and to each other. A star marks what is adsorbed. Energies are electronic, with no zero-point energy unless they say so. PET-MAD ran with D3 dispersion. The slab is Al32Co32, with its lowest 32 atoms held, in a cell of 0.91 nm² by 22.5 Å, with a dipole correction. Its k-mesh is 2×2 shifted for structures and 3×3 shifted for energies, which are extrapolated from a Gaussian smearing of 0.2 eV. Each energy had a search for lower electronic states. rev-vdW-DF2's also tested for a magnet, and the other methods have spin only where it found one. Each layer is the lowest that was found with every copy whole and touching the slab, and with no atom of the slab over about 1.8 Å from its site. It has to repeat with the cell, so an order that doesn't fit is missed. Copies may not come within bonding distance, of about 1.25 single bonds, except by metal, Si or B atoms, or as bare P. Nothing here tests a layer against breaking up, or against a compound of the film.", "known_errors": ["Against 9 binding energies of H, O and small molecules on Ru, Rh and Ir, derived from measurements, the mean absolute error was 0.33 eV (29% of the mean size) in rev-vdW-DF2, 0.49 (43%) in r²SCAN+rVV10, 0.33 (29%) in optB88-vdW and 0.29 (25%) in RPBE. In rev-vdW-DF2, all of them were too strong. RPBE's error is mostly that of NH₃ and two alkanes, which it binds too weakly or not at all. In rev-vdW-DF2, 7 differences between them of over 0.2 eV (0.61 on average) were 25% off, and 100% had the right sign. So rev-vdW-DF2 missed our pass mark (0.2 eV and 25%, with differences under 50% off and 85% right in sign). Trends between faces are barely tested. No measured case had a halogen, a precursor or a large ligand, or was on Mo or a compound.", "Against the 7 densest layers seen in vacuum on Ru and Rh, the mean absolute error was 0.10 of a layer (17% of the mean size) in rev-vdW-DF2, 0.14 (23%) in r²SCAN+rVV10, 0.10 (17%) in optB88-vdW and 0.08 (14%) in RPBE. Ours end where one more molecule binds by under 30 kT, partly at assumed temperatures, and Cl's and Br's were 56% and 31% too dense in rev-vdW-DF2, though slow sticking may limit the measured ones. Against 2 measured falls of binding with coverage on Ru, the mean absolute error was 0.18 eV (41% of the mean size) in rev-vdW-DF2, 0.15 (34%) in r²SCAN+rVV10, 0.18 (40%) in optB88-vdW and 0.07 (16%) in RPBE. So rev-vdW-DF2 met our pass mark (20% in the layers, and 0.2 eV and 50% in the falls). No measured case was of a large ligand, or on Mo or a compound.", "For 42 random fragments and faces, a search twice as long from another seed differed by 0.010 eV a copy on average over 216 counts (4% of their mean change with coverage), and 0.24 at worst, where no atom of the slab had moved by over 0.8 Å. Where one had, it was 0.037 eV a copy on average over 69 counts (11% of their mean change with coverage), and 0.23 at worst.", "In 54 random cases with no spin in the narrower cells, VASP's r²SCAN+rVV10 gave the changes in a copy's mean energy with coverage within 0.011 eV of this program's on average (2.4% of their mean size), and 0.05 eV at worst."], "search": "At each count the learned potential PET-MAD began 80 to 112 relaxations, of ordered and random arrangements and of changes to the lowest. Another learned potential also ranked the lowest, with short anneals. DFT relaxed up to 4 of each count, and a lower one may exist.", "reaction": "CH3(g) → CH3*", "how_to_read": "A further copy's energy is the mean for those added since the row before. Structures have z from the clean slab's highest atom, and leave out H. Distances between copies leave out H. Only the last listed copy vibrates, with everything else still, and it needn't be a typical one.", "clean_face_in_rev-vdW-DF2": {"sides_Å": [[9.83, 0.0], [-3.28, 9.27]], "repeats_of_its_smallest_cell": 8, "work_function_eV": 5.0, "highest_atoms_Å": "Al 4.92 6.95 -2.12; Al 0.00 6.95 -2.12; Al 3.28 4.64 -2.12; Al 6.56 2.32 -2.12; Al -1.64 4.64 -2.12; Al 1.64 2.32 -2.12; Al 1.64 9.27 -2.12; Al -3.28 9.27 -2.12; Co 5.74 4.64 -2.14; Co 0.82 4.64 -2.14; Co 4.10 2.32 -2.14; Co 4.10 9.27 -2.14; Co -0.82 2.32 -2.14; Co -0.82 9.27 -2.14; Co 2.46 6.95 -2.14; Co -2.46 6.95 -2.14; Al 6.56 5.80 0.00; Al 1.64 5.79 0.00; Al 4.92 3.48 0.00; Al 8.19 1.16 0.00; Al 0.00 3.48 0.00; Al 3.28 1.16 0.00; Al 3.28 8.11 0.00; Al -1.64 8.11 0.00; Co 4.10 5.80 -0.20; Co -0.82 5.80 -0.20; Co 2.46 3.48 -0.20; Co 5.74 1.16 -0.20; Co 7.37 3.48 -0.20; Co 0.82 1.16 -0.20; Co 0.82 8.11 -0.20; Co 5.73 8.11 -0.20"}, "layers": [{"copies": 1, "per_nm²": 1.1, "each_further_copy_eV": {"rev-vdW-DF2": -2.3, "r²SCAN+rVV10": -2.32, "optB88-vdW": -2.18, "RPBE": -1.69, "range": "0.63 eV, 30% of their mean size (0.14 eV without RPBE)", "signs": "agree"}, "in_rev-vdW-DF2": {"copies_by_their_bonds": {"C to 1 Al and 2 Co": 1}, "bonds_to_the_slab_Å": {"C–Al": "2.19", "C–Co": "2.16"}, "mean_bader_charge_e": -0.58, "work_function_eV": 4.65, "largest_move_of_a_slab_atom_Å": 0.15, "the_last_copy's_wavenumbers_cm-1": "212 254 283 346 533 594 1172 1291 1335 2700 2729 2875", "structure_Å": "C 4.49 0.30 1.50"}}, {"copies": 3, "per_nm²": 3.3, "each_further_copy_eV": {"rev-vdW-DF2": -2.29, "r²SCAN+rVV10": -2.32, "optB88-vdW": -2.18, "RPBE": -1.67, "range": "0.65 eV, 31% of their mean size (0.14 eV without RPBE)", "signs": "agree"}, "mean_of_all_copies_eV": {"rev-vdW-DF2": -2.3, "r²SCAN+rVV10": -2.32, "optB88-vdW": -2.18, "RPBE": -1.68}, "in_rev-vdW-DF2": {"copies_by_their_bonds": {"C to 1 Al and 2 Co": 3}, "bonds_to_the_slab_Å": {"C–Al": "2.19", "C–Co": "2.17 to 2.19"}, "to_the_nearest_other_copy_Å": "3.98", "mean_bader_charge_e": -0.6, "work_function_eV": 4.06, "largest_move_of_a_slab_atom_Å": 0.16, "the_last_copy's_wavenumbers_cm-1": "212 249 292 338 522 585 1160 1295 1341 2685 2771 2879", "structure_Å": "C 2.14 1.96 1.48; C -0.46 7.31 1.51; C 6.06 2.63 1.51"}}, {"copies": 4, "per_nm²": 4.4, "each_further_copy_eV": {"rev-vdW-DF2": -2.32, "r²SCAN+rVV10": -2.37, "optB88-vdW": -2.21, "RPBE": -1.68, "range": "0.69 eV, 32% of their mean size (0.16 eV without RPBE)", "signs": "agree"}, "mean_of_all_copies_eV": {"rev-vdW-DF2": -2.3, "r²SCAN+rVV10": -2.33, "optB88-vdW": -2.18, "RPBE": -1.68}, "in_rev-vdW-DF2": {"copies_by_their_bonds": {"C to 1 Al and 2 Co": 4}, "bonds_to_the_slab_Å": {"C–Al": "2.19", "C–Co": "2.18"}, "to_the_nearest_other_copy_Å": "3.96", "mean_bader_charge_e": -0.61, "work_function_eV": 3.79, "largest_move_of_a_slab_atom_Å": 0.15, "the_last_copy's_wavenumbers_cm-1": "211 250 293 337 523 574 1152 1293 1341 2707 2737 2876", "structure_Å": "C 6.05 2.68 1.50; C -0.51 7.31 1.50; C 2.15 1.96 1.50; C 5.43 6.59 1.50"}}, {"copies": 6, "per_nm²": 6.6, "each_further_copy_eV": {"rev-vdW-DF2": -1.56, "r²SCAN+rVV10": -1.35, "optB88-vdW": -1.59, "RPBE": -1.02, "range": "0.57 eV, 41% of their mean size (0.24 eV without RPBE)", "signs": "agree"}, "mean_of_all_copies_eV": {"rev-vdW-DF2": -2.06, "r²SCAN+rVV10": -2.0, "optB88-vdW": -1.99, "RPBE": -1.46}, "in_rev-vdW-DF2": {"copies_by_their_bonds": {"C to 1 Al and 1 Co": 2, "C to 1 Co": 2, "C to 1 Al and 2 Co": 2}, "bonds_to_the_slab_Å": {"C–Al": "2.19 to 2.46", "C–Co": "2.04 to 2.19"}, "to_the_nearest_other_copy_Å": "3.42 to 3.49", "mean_bader_charge_e": -0.46, "work_function_eV": 4.19, "largest_move_of_a_slab_atom_Å": 0.17, "the_last_copy_is_bonded": "C to 1 Co", "the_last_copy's_wavenumbers_cm-1": "82 148 205 410 622 697 1158 1384 1409 2890 2955 2974", "structure_Å": "C -0.42 5.08 1.79; C 4.50 5.08 1.79; C 5.51 8.35 1.96; C 7.00 2.04 1.47; C 2.08 2.04 1.47; C 0.59 8.35 1.96"}}, {"copies": 7, "per_nm²": 7.7, "each_further_copy_eV": {"rev-vdW-DF2": -1.43, "r²SCAN+rVV10": -1.25, "optB88-vdW": -1.42, "RPBE": -0.67, "range": "0.76 eV, 64% of their mean size (0.18 eV without RPBE)", "signs": "agree"}, "mean_of_all_copies_eV": {"rev-vdW-DF2": -1.97, "r²SCAN+rVV10": -1.9, "optB88-vdW": -1.91, "RPBE": -1.35}, "in_rev-vdW-DF2": {"copies_by_their_bonds": {"C to 1 Al and 1 Co": 4, "C to 1 Co": 2, "C to 1 Al and 2 Co": 1}, "bonds_to_the_slab_Å": {"C–Al": "2.22 to 2.52", "C–Co": "2.04 to 2.17"}, "to_the_nearest_other_copy_Å": "3.20 to 3.38", "mean_bader_charge_e": -0.42, "work_function_eV": 4.26, "largest_move_of_a_slab_atom_Å": 0.18, "the_last_copy_is_bonded": "C to 1 Co", "the_last_copy's_wavenumbers_cm-1": "130 151 239 411 652 682 1153 1395 1409 2899 2963 3011", "structure_Å": "C 0.62 0.96 1.98; C -0.03 5.56 1.77; C 6.84 4.25 1.72; C 0.36 8.74 1.78; C 4.50 7.22 1.47; C 6.50 1.07 1.79; C 2.65 3.62 1.98"}}, {"copies": 8, "per_nm²": 8.8, "each_further_copy_eV": {"rev-vdW-DF2": -1.28, "r²SCAN+rVV10": -1.16, "optB88-vdW": -1.26, "RPBE": -0.46, "range": "0.82 eV, 79% of their mean size (0.12 eV without RPBE)", "signs": "agree"}, "mean_of_all_copies_eV": {"rev-vdW-DF2": -1.88, "r²SCAN+rVV10": -1.8, "optB88-vdW": -1.83, "RPBE": -1.24}, "in_rev-vdW-DF2": {"copies_by_their_bonds": {"C to 2 Al and 1 Co": 4, "C to 1 Co": 4}, "bonds_to_the_slab_Å": {"C–Al": "2.45 to 2.46", "C–Co": "2.03 to 2.08"}, "to_the_nearest_other_copy_Å": "3.12", "mean_bader_charge_e": -0.42, "work_function_eV": 4.28, "largest_move_of_a_slab_atom_Å": 0.15, "the_last_copy_is_bonded": "C to 1 Co", "the_last_copy's_wavenumbers_cm-1": "148 254 282 413 632 696 1162 1400 1410 2908 2970 2992", "structure_Å": "C 3.29 2.90 1.65; C 6.56 7.53 1.65; C 0.00 5.21 1.65; C 6.56 0.58 1.65; C 7.17 3.62 1.94; C 0.62 8.25 1.94; C 3.90 5.94 1.94; C 10.45 1.30 1.94"}}, {"copies": 9, "per_nm²": 9.9, "each_further_copy_eV": {"rev-vdW-DF2": -0.58, "r²SCAN+rVV10": -0.78, "optB88-vdW": -0.43, "RPBE": 0.45, "range": "1.23 eV, 220% of their mean size (0.35 eV without RPBE)", "signs": "differ, but only by RPBE's"}, "mean_of_all_copies_eV": {"rev-vdW-DF2": -1.74, "r²SCAN+rVV10": -1.69, "optB88-vdW": -1.67, "RPBE": -1.05}, "in_rev-vdW-DF2": {"copies_by_their_bonds": {"C to 1 Al and 1 Co": 4, "C to 1 Co": 2, "C to 1 Al and 1 Co; H to 1 Al": 1, "C to 1 Al and 2 Co": 1, "C to 2 Al and 1 Co": 1}, "bonds_to_the_slab_Å": {"C–Al": "2.17 to 2.53", "C–Co": "2.02 to 2.19", "H–Al": "2.03"}, "to_the_nearest_other_copy_Å": "2.64 to 3.38", "mean_bader_charge_e": -0.49, "work_function_eV": 3.97, "largest_move_of_a_slab_atom_Å": 0.33, "the_last_copy_is_bonded": "C to 2 Al and 1 Co", "the_last_copy's_wavenumbers_cm-1": "230 311 362 428 571 718 1237 1377 1396 2857 2919 2997", "structure_Å": "C 6.85 1.23 1.62; C 1.13 8.32 1.91; C -2.18 9.06 1.77; C -0.79 5.81 1.92; C 0.01 2.19 1.77; C 3.33 2.34 1.77; C 2.19 4.75 1.78; C 4.48 7.21 1.43; C 6.57 4.25 1.63"}}, {"copies": 10, "per_nm²": 11.0, "each_further_copy_eV": {"rev-vdW-DF2": 0.02, "r²SCAN+rVV10": 0.18, "optB88-vdW": 0.09, "RPBE": 0.96, "range": "0.94 eV, 301% of their mean size (0.16 eV without RPBE)", "signs": "too near zero to tell"}, "mean_of_all_copies_eV": {"rev-vdW-DF2": -1.56, "r²SCAN+rVV10": -1.5, "optB88-vdW": -1.49, "RPBE": -0.85}, "in_rev-vdW-DF2": {"copies_by_their_bonds": {"C to 1 Co": 4, "C to 1 Al and 1 Co; H to 1 Al": 4, "C to 1 Al and 1 Co": 2}, "bonds_to_the_slab_Å": {"C–Al": "2.16 to 2.49", "C–Co": "2.00 to 2.16", "H–Al": "1.98 to 2.01"}, "to_the_nearest_other_copy_Å": "2.69 to 2.91", "mean_bader_charge_e": -0.43, "work_function_eV": 4.17, "largest_move_of_a_slab_atom_Å": 0.27, "the_last_copy_is_bonded": "C to 1 Al and 1 Co", "the_last_copy's_wavenumbers_cm-1": "277 355 431 496 565 711 1199 1409 1420 2985 3035 3099", "structure_Å": "C 2.18 3.79 1.82; C 0.88 7.84 1.89; C 6.87 4.07 1.65; C 7.00 7.67 1.71; C -0.44 1.62 1.70; C 4.37 5.51 1.83; C 2.16 0.92 1.73; C 5.67 1.43 1.89; C 4.40 8.37 1.73; C -0.34 5.21 1.67"}}, {"copies": 11, "per_nm²": 12.1, "each_further_copy_eV": {"rev-vdW-DF2": 0.63, "r²SCAN+rVV10": 1.37, "optB88-vdW": 0.56, "RPBE": 1.08, "range": "0.81 eV, 89% of their mean size (0.81 eV without RPBE)", "signs": "agree"}, "mean_of_all_copies_eV": {"rev-vdW-DF2": -1.36, "r²SCAN+rVV10": -1.24, "optB88-vdW": -1.31, "RPBE": -0.67}, "in_rev-vdW-DF2": {"copies_by_their_bonds": {"C to 1 Al": 5, "C to 1 Al and 2 Co; H to 1 Co": 3, "C to 1 Al and 2 Co; H to 1 Al; H to 1 Co": 1, "C to 1 Al and 2 Co; H to 1 Co (×2)": 1, "C to 1 Co": 1}, "bonds_to_the_slab_Å": {"C–Al": "2.04 to 2.24", "C–Co": "2.04 to 2.22", "H–Al": "1.98", "H–Co": "1.63 to 1.83"}, "to_the_nearest_other_copy_Å": "2.84 to 3.16", "mean_bader_charge_e": -0.61, "work_function_eV": 4.57, "moment_of_the_cell_μB": 0.88, "largest_move_of_a_slab_atom_Å": 0.75, "the_last_copy_is_bonded": "C to 1 Al", "the_last_copy's_wavenumbers_cm-1": "305 331 379 458 690 692 1197 1418 1441 2926 2979 3006", "structure_Å": "C 4.27 7.18 1.27; C 3.08 0.62 2.74; C 4.88 3.65 2.65; C -0.26 7.14 1.30; C 1.94 5.55 2.27; C -2.85 8.92 1.30; C -1.26 4.29 1.29; C 1.52 2.74 1.29; C 6.82 6.14 2.74; C 5.83 0.53 1.78; C 8.40 1.55 2.43"}}, {"copies": 12, "per_nm²": 13.2, "each_further_copy_eV": {"rev-vdW-DF2": 1.6, "r²SCAN+rVV10": 1.87, "optB88-vdW": 1.71, "RPBE": 2.51, "range": "0.91 eV, 47% of their mean size (0.27 eV without RPBE)", "signs": "agree"}, "mean_of_all_copies_eV": {"rev-vdW-DF2": -1.11, "r²SCAN+rVV10": -0.98, "optB88-vdW": -1.06, "RPBE": -0.41}, "in_rev-vdW-DF2": {"copies_by_their_bonds": {"C to 1 Al": 4, "C to 1 Co": 3, "C to 1 Al and 1 Co; H to 1 Al": 2, "C to 1 Al and 2 Co; H to 1 Al; H to 1 Co": 2, "C to 1 Al and 2 Co; H to 1 Co": 1}, "bonds_to_the_slab_Å": {"C–Al": "2.08 to 2.31", "C–Co": "1.99 to 2.17", "H–Al": "1.97 to 2.01", "H–Co": "1.59 to 1.69"}, "to_the_nearest_other_copy_Å": "2.57 to 3.08", "mean_bader_charge_e": -0.54, "work_function_eV": 4.48, "largest_move_of_a_slab_atom_Å": 0.76, "the_last_copy_is_bonded": "C to 1 Co", "the_last_copy's_wavenumbers_cm-1": "358 398 448 549 642 742 1249 1430 1461 2997 3083 3135", "structure_Å": "C -1.25 3.43 1.64; C 3.43 0.89 2.81; C 2.95 3.70 1.82; C 1.95 6.23 2.63; C 0.43 -1.23 1.66; C 7.72 0.57 2.79; C -0.73 6.17 1.84; C 5.97 2.67 1.35; C 4.62 7.10 1.33; C 5.26 -0.50 1.14; C 6.20 5.16 2.80; C 0.76 1.48 1.84"}}], "denser_layers": "The search stopped once further copies bound over 3.5 eV more weakly than a lone one on PET-MAD. Beyond 10 in the cell further copies are unbound against CH3(g) in every method, so those rows are forced packings. A real layer may saturate well before that.", "whether_the_methods_agree_on_further_copies": {"margin_eV": 0.05, "on_each_member's_sign": {"agree": 8, "disagree": 1, "too_close_to_tell": 1}, "on_each_pair's_order": {"agree": 42, "disagree": 0, "too_close_to_tell": 3}}, "doubts": ["Some of these results are doubtful; see the notes after them."], "notes_on_the_results": {"doubts": ["The layer of 11 has a moment, but r²SCAN+rVV10 would make the whole slab a magnet. So that method ran without spin, and its energy includes rev-vdW-DF2's change with spin, of -0.02 eV.", "The layer of 11 had the program's warning on its electronic state: lower energy magnetic state, unconfirmed state."]}, "run_times": ["a search for a fragment's layers with the learned potential PET-MAD (116 atoms): 4,839 s on 16 vCPUs (AMD EPYC).", "anneals by molecular dynamics, and relaxations with a learned potential, and not DFT, 10 runs (68 to 112 atoms): 26 to 103 s each on one shared H100.", "relaxations with a learned potential, and not DFT, 10 runs (68 to 112 atoms): 1 to 2 s each on one shared H100.", "rev-vdW-DF2 relaxation of a slab in our DFT code, 40 runs (64 to 112 atoms): 17 to 212 s each on 16 vCPUs (AMD EPYC, Intel Xeon).", "rev-vdW-DF2 single point on a slab in our DFT code, with a search for lower electronic states, 13 runs (64 to 112 atoms): 11 to 1,314 s each on 16 vCPUs (AMD EPYC).", "r²SCAN+rVV10 single point on a slab in our DFT code, with a search for lower electronic states, 11 runs (64 to 112 atoms): 62 to 130 s each on 16 vCPUs (AMD EPYC).", "optB88-vdW single point on a slab in our DFT code, with a search for lower electronic states, 10 runs (64 to 112 atoms): 23 to 46 s each on 16 vCPUs (AMD EPYC).", "RPBE single point on a slab in our DFT code, with a search for lower electronic states, 10 runs (64 to 112 atoms): 15 to 39 s each on 16 vCPUs (AMD EPYC, Intel Xeon).", "rev-vdW-DF2 force constants of an adsorbate by finite differences in our DFT code, 10 runs (68 to 112 atoms): 183 to 318 s each on 16 vCPUs (AMD EPYC).", "optB88-vdW single point on a slab in our DFT code, with a search for lower electronic states (108 atoms): 278 s on 32 vCPUs (AMD EPYC).", "RPBE single point on a slab in our DFT code, with a search for lower electronic states (108 atoms): 583 s on 32 vCPUs (AMD EPYC)."]}